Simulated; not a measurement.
{"reaction": "[Ru(H₂O)₆]³⁺ + C₂H₄N₄ ⇌ [Ru(C₂H₄N₄)(H₂O)₅]³⁺ + H₂O", "what": "Binding of C₂H₄N₄, to give Ru(III) with 1 × 3-amino-1,2,4-triazole, at a net charge of +3", "ligand": {"name": "3-amino-1,2,4-triazole", "as_a_neutral_molecule": "C₂H₄N₄", "SMILES_without_its_movable_protons,_and_with_its_donors_numbered": "c1[n:3]c(N)[n-:1][n:2]1"}, "about": "An equilibrium in water at 25 °C and infinite dilution, of the sort that decides what wet etches, cleans and polishes dissolve and keep in solution. A complex here has one central atom, and is given in its lowest form found, with whatever number of bound waters that has. Ions and ligands are crossed to fill series, so many of these species would really precipitate, polymerise or react further, or form too slowly to be seen, and none of that is considered.", "series": ["Binding of C₂H₄N₄, to give M(III) with 1 × 3-amino-1,2,4-triazole, at a net charge of +3", "Binding of L, with a charge of 0, to give Ru(III) with 1 × L, at a net charge of +3", "Binding of C₂H₄N₄, to give Ru(III) with n × 3-amino-1,2,4-triazole, at a net charge of +3"], "method": {"solvent": "There are two models of the water, both inside a continuum. The fuller one gives each solute 12 explicit outer waters, beyond any that are bound to its centre. The other has no outer waters. The continuum has no hydrogen bonds, and hydrates small or highly charged ions too weakly, so without outer waters a reaction that neutralises charge is often too favourable by many powers of ten.", "structures": "The learned potential OrbMol-v2, with a cheap continuum and corrections from DFT, searched the number of bound waters, the donors, the protons' places, the shape and the conformation. The lowest forms were then relaxed in B3LYP-D4 by PySCF, in C-PCM water with SMD's radii, with def2-SVP on H to F, def2-TZVP on heavier atoms (less the main groups' f functions), and diffuse functions on N, chalcogens and halogens. They were ranked by their free energy in ωB97M-V, the main method, less 8 kJ/mol for each bound water, which is our estimate of its gain from outer waters. The lowest was given outer waters, as were any close second and any likely form with one or two more bound waters, which may last only among outer ones. The lowest of those was then taken, by that method and the potential's vibrations, or by DFT's own where those were in doubt. It's used in every method. The model with no outer waters uses the form from which that cluster was begun, which needn't be its own lowest. Except under its clusters, a species is described below as it is with no outer waters.", "outer_waters": "The learned potential searched about 250 arrangements of the outer waters on that form, and B3LYP-D4 relaxed the whole of the likeliest cluster in which the solute keeps its protons and ligands. Its vibrations are from one-sided differences of DFT's forces, less the potential's estimate of their anharmonic error. A solute X has the chemical potential of X(H₂O)₁₂, less that of (H₂O)₁₂ at a twelfth of the liquid's concentration. One minimum so stands for the liquid's many arrangements. Bound waters may come off as it relaxes, which leaves more than 12 outer ones, and those further ones are subtracted at water's own chemical potential. The solute's conformation isn't searched again among the waters, so it may keep an inner hydrogen bond that they would really open. A free ligand, or an ion with only water's ligands, usually has the mean of two or three independent searches. Any CCSD(T) value with outer waters is ωB97M-V's, plus what CCSD(T) changes in the reaction without them, in which each proton is for this counted as H₃O⁺ less H₂O. There is none if a species has another form among the waters.", "free_energies": "All methods share the terms for nuclear motion: a rigid rotor with B3LYP-D4's unscaled harmonic vibrations, from differences of its forces, with Grimme's free-rotor entropy for modes under about 100 cm⁻¹. Small imaginary wavenumbers, which waters' nearly free turns often give, count as real. The terms include the spin's multiplicity and the symmetry number, which for a complex and its clusters is that of its donors on the nearest ideal polyhedron, halved if it's chiral and its ligand isn't. A linear complex has the whole molecule's, if that is larger. Other forms, conformers and orbital degeneracy aren't counted. Solutes are at 1 mol/L, and water is the pure liquid.", "energies": "Final energies are single points by PySCF, in the def2-TZVPD basis with density fitting, in SMD's continuum of water at 25 °C, with SMD18's radii for Br and I and at least 2 Å for each metal. Elements past Kr have def2's scalar-relativistic core potentials, and there is no other relativity, no spin–orbit coupling and no counterpoise correction. The second continuum is C-PCM, with 1.2 times the van der Waals radii (1.32 Å for H, and at least 2.4 Å for metals) and no surface tensions. The values in a vacuum are on the same structures. There most ions with two or more negative charges don't bind their last electrons, which only the basis holds in. Open shells are unrestricted. Several fillings of the centre's open shell were tried where its levels lie close.", "water": "With outer waters, a water molecule's chemical potential is the step from (H₂O)₁₂ to (H₂O)₁₃, by the means of about 16 searches of each. Without them, it's that of one molecule in the continuum, at 55.34 mol/L.", "properties": "Charges, spins and Wiberg's bond orders are of ωB97M-V's orbitals in SMD, in intrinsic atomic orbitals that are built on the free atoms' Hartree–Fock orbitals. The frontier levels are that calculation's too, where the lowest empty one is often a diffuse state, and the dipole is about the centre of mass.", "tests": "Of 464 species that were searched again with twice the starts, 13 came out over 14 kJ/mol lower with outer waters, which is 2.5 powers of ten in a constant, and 13 as much higher. The largest fall was 25 kJ/mol. Of 925 searches of outer waters on ions that had several, 1 ended over 25 kJ/mol above their middle one, or the lower of two. Such a stray is left out, but wouldn't be noticed in a complex with a ligand, which nearly always has only one. In 189 reactions with no outer waters, ωB97M-V/def2-QZVPPD was 2.9 kJ/mol from the main method on average (4.2% of their free energies' mean size). In 189 reactions with no outer waters, ωB97M-V by Psi4 was 0.9 kJ/mol from the main method on average (1.3% of their free energies' mean size).", "runs": "The runs below include those on rival forms, whose warnings needn't apply to the forms that are used."}, "results": [{"model": "with 12 outer waters", "equation": "[Ru(H₂O)₆]³⁺ + C₂H₄N₄ ⇌ [Ru(C₂H₄N₄)(H₂O)₅]³⁺ + H₂O", "known_error": "Against 553 binding constants that were measured, or follow from measured constants, ωB97M-V's values with 12 outer waters were 2.5 powers of ten off on average (50% of their mean size), with a mean error of +1.8. The other methods' average misses were: PBE0-D3(BJ) 3.3, r²SCAN-D4 2.9, CCSD(T) 2.5 (on 131). Between like-charged cases that differ only in the ion or the ligand, the 2741 changes were off by 67% of their measured mean size, and 92% of the 1754 of a power of ten or more had the right sign. Within one oxidation state, the 2708 changes were off by 67% of their measured mean size, and 92% of the 1736 of a power of ten or more had the right sign. The check of ωB97M-V, whose marks were 2 powers of ten, 50% and 85%, was missed. For the 270 with a ligand that we class, like this one, as binding by one donor, the mean error was +0.3, with a standard deviation of 1.9. Too few have this case's charges or this ion or this ligand to give an error for those.", "scatter": "Independent searches of one solute's outer waters scatter by about 6 kJ/mol, which here is a standard deviation of about 1.3 in the value.", "log₁₀ K of binding": {"ωB97M-V": 9.5, "PBE0-D3(BJ)": 9.5, "r²SCAN-D4": 9.9}, "agreement": "The 3 methods agree in sign, and span 0.4, or 4% of ωB97M-V's value. They share the structures and the model of the water, whose errors aren't in that spread."}, {"model": "with no outer waters", "equation": "[Ru(H₂O)₆]³⁺ + C₂H₄N₄ ⇌ [Ru(C₂H₄N₄)(H₂O)₅]³⁺ + H₂O", "known_error": "Against 553 binding constants that were measured, or follow from measured constants, ωB97M-V's values with no outer waters were 9.3 powers of ten off on average (185% of their mean size), with a mean error of +9.3. The other methods' average misses were: PBE0-D3(BJ) 10.0, r²SCAN-D4 10.1, LC-ωPBE-D3(BJ) 10.4, CCSD(T) 9.1 (on 188). Between like-charged cases that differ only in the ion or the ligand, the 2741 changes were off by 121% of their measured mean size, and 93% of the 1754 of a power of ten or more had the right sign. Within one oxidation state, the 2708 changes were off by 120% of their measured mean size, and 93% of the 1736 of a power of ten or more had the right sign. The check of ωB97M-V, whose marks were 2 powers of ten, 50% and 85%, was missed. For the 270 with a ligand that we class, like this one, as binding by one donor, the mean error was +6.9, with a standard deviation of 5.1. Too few have this case's charges or this ion or this ligand to give an error for those.", "log₁₀ K of binding": {"ωB97M-V": 11.1, "PBE0-D3(BJ)": 13.4, "r²SCAN-D4": 13.5, "LC-ωPBE-D3(BJ)": 12.4}, "agreement": "The 4 methods agree in sign, and span 2.4, or 22% of ωB97M-V's value. They share the structures and the model of the water, whose errors aren't in that spread.", "in_another_continuum": {"ωB97M-V in C-PCM": 16.4}}], "free_energy's_parts_kJ_per_mol": {"ωB97M-V energy in a vacuum": -317.8, "ωB97M-V SMD solvation": 238.8, "B3LYP-D4 nuclear motion, with spin and symmetry": 15.4, "total with no outer waters": -63.6, "ωB97M-V change to the model with outer waters": 9.2, "total with 12 outer waters": -54.4}, "species": [{"species": "[Ru(H₂O)₆]³⁺", "spin": "doublet", "spins_tried": ["doublet"], "ωB97M-V_⟨S²⟩": 0.752, "coordination_number": 6, "shape": "octahedral", "bonds_to_the_centre": [{"donor": "H₂O", "B3LYP-D4_lengths_Å": [2.025, 2.026, 2.033, 2.034, 2.084, 2.084], "ωB97M-V_bond_orders": [0.41, 0.41, 0.41, 0.41, 0.35, 0.35]}], "ωB97M-V_charges_e": {"Ru": 1.47, "H₂O, on average": 0.26}, "ωB97M-V_spin_on_the_centre": 0.92, "most_positive_proton": {"on": "O", "ωB97M-V_charge_e": 0.459, "B3LYP-D4_bond_length_Å": 0.975}, "ωB97M-V_levels_eV": {"highest filled": -10.667, "lowest empty": -1.834}, "ωB97M-V_dipole_D": 0.03, "ωB97M-V_SMD_solvation_energy_kJ_per_mol": -1990.6, "B3LYP-D4_zero_point_energy_kJ_per_mol": 409.2, "symmetry_number": 24, "searched": {"relaxations by the learned potential": 396, "constitutions ranked by DFT": 6, "forms that DFT began to relax": 10}, "its_clusters_with_outer_waters": [{"hydrogen_bonds_given_to_the_outer_waters": 12, "hydrogen_bonds_taken_from_them": 2, "ωB97M-V_charge_on_them_e": 0.99, "B3LYP-D4_bonds_to_the_centre_Å": {"H₂O": [2.018, 2.02, 2.039, 2.05, 2.105, 2.11]}, "ωB97M-V_chemical_potential_less_that_with_no_outer_waters_kJ_per_mol": -108.7}, {"hydrogen_bonds_given_to_the_outer_waters": 12, "hydrogen_bonds_taken_from_them": 2, "ωB97M-V_charge_on_them_e": 0.98, "B3LYP-D4_bonds_to_the_centre_Å": {"H₂O": [2.026, 2.027, 2.041, 2.057, 2.096, 2.103]}, "ωB97M-V_chemical_potential_less_that_with_no_outer_waters_kJ_per_mol": -104.3}, {"hydrogen_bonds_given_to_the_outer_waters": 12, "hydrogen_bonds_taken_from_them": 2, "ωB97M-V_charge_on_them_e": 1.02, "B3LYP-D4_bonds_to_the_centre_Å": {"H₂O": [2.021, 2.027, 2.031, 2.058, 2.094, 2.121]}, "ωB97M-V_chemical_potential_less_that_with_no_outer_waters_kJ_per_mol": -104.6}]}, {"species": "C₂H₄N₄", "spin": "singlet", "the_ligands'_movable_protons_are_on": {"ring N (like atom 2)": 1}, "most_positive_proton": {"on": "N", "ωB97M-V_charge_e": 0.373, "B3LYP-D4_bond_length_Å": 1.018}, "ωB97M-V_most_negative_donor's_charge_e": -0.55, "ωB97M-V_levels_eV": {"highest filled": -8.644, "lowest empty": 1.263}, "ωB97M-V_dipole_D": 2.88, "ωB97M-V_SMD_solvation_energy_kJ_per_mol": -58.5, "B3LYP-D4_zero_point_energy_kJ_per_mol": 200.9, "symmetry_number": 1, "searched": {"relaxations by the learned potential": 132, "constitutions ranked by DFT": 3, "forms that DFT began to relax": 3}, "other_forms": [{"form": "C₂H₄N₄", "spin": "singlet", "the_ligands'_movable_protons_are_on": {"ring N (like atom 1)": 1}, "free_energy_above_it_with_no_outer_waters_kJ_per_mol": {"ωB97M-V": -3.2, "PBE0-D3(BJ)": -3.6, "r²SCAN-D4": -3.1, "LC-ωPBE-D3(BJ)": -4.1}}], "forms_compared_with_outer_waters": {"about": "Each is from its own search, and as DFT left it. Their free energies are by ωB97M-V and the learned potential's vibrations, and are unsure by about 10 kJ/mol. ", "forms": [{"form": "C₂H₄N₄", "spin": "singlet", "the_ligands'_movable_protons_are_on": {"ring N (like atom 2)": 1}, "free_energy_kJ_per_mol": 0}, {"form": "C₂H₄N₄", "spin": "singlet", "the_ligands'_movable_protons_are_on": {"ring N (like atom 1)": 1}, "free_energy_kJ_per_mol": 2}]}, "its_clusters_with_outer_waters": [{"hydrogen_bonds_given_to_the_outer_waters": 2, "hydrogen_bonds_taken_from_them": 4, "ωB97M-V_charge_on_them_e": -0.15, "ωB97M-V_chemical_potential_less_that_with_no_outer_waters_kJ_per_mol": 20.0}, {"hydrogen_bonds_given_to_the_outer_waters": 2, "hydrogen_bonds_taken_from_them": 3, "ωB97M-V_charge_on_them_e": -0.11, "ωB97M-V_chemical_potential_less_that_with_no_outer_waters_kJ_per_mol": 19.8}, {"hydrogen_bonds_given_to_the_outer_waters": 1, "hydrogen_bonds_taken_from_them": 3, "ωB97M-V_charge_on_them_e": -0.14, "ωB97M-V_chemical_potential_less_that_with_no_outer_waters_kJ_per_mol": 10.2}]}, {"species": "[Ru(C₂H₄N₄)(H₂O)₅]³⁺", "spin": "doublet", "spins_tried": ["doublet"], "ωB97M-V_⟨S²⟩": 0.754, "coordination_number": 6, "shape": "octahedral", "opposite_each_other": ["H₂O and H₂O", "H₂O and H₂O", "H₂O and ring N (like atom 1) of C₂H₄N₄"], "bonds_to_the_centre": [{"donor": "ring N (like atom 1) of C₂H₄N₄", "B3LYP-D4_lengths_Å": [1.98], "ωB97M-V_bond_orders": [0.62]}, {"donor": "H₂O", "B3LYP-D4_lengths_Å": [2.043, 2.043, 2.086, 2.087, 2.113], "ωB97M-V_bond_orders": [0.4, 0.39, 0.36, 0.32, 0.32]}], "ωB97M-V_charges_e": {"Ru": 1.37, "C₂H₄N₄": 0.49, "H₂O, on average": 0.23}, "ωB97M-V_spin_on_the_centre": 0.88, "the_ligands'_movable_protons_are_on": {"ring N (like atom 3)": 1}, "most_positive_proton": {"on": "O", "ωB97M-V_charge_e": 0.456, "B3LYP-D4_bond_length_Å": 0.974}, "ωB97M-V_levels_eV": {"highest filled": -9.379, "lowest empty": -1.816}, "ωB97M-V_dipole_D": 8.91, "ωB97M-V_SMD_solvation_energy_kJ_per_mol": -1779.5, "B3LYP-D4_zero_point_energy_kJ_per_mol": 547.7, "symmetry_number": 4, "searched": {"relaxations by the learned potential": 528, "constitutions ranked by DFT": 39, "forms that DFT began to relax": 24}, "other_forms": [{"form": "[Ru(C₂H₄N₄)(H₂O)₅]³⁺", "spin": "doublet", "shape": "octahedral", "donors": {"ring N (like atom 2) of C₂H₄N₄": 1, "H₂O": 5}, "the_ligands'_movable_protons_are_on": {"ring N (like atom 3)": 1}, "free_energy_above_it_with_no_outer_waters_kJ_per_mol": {"ωB97M-V": 4.6, "PBE0-D3(BJ)": 5.1, "r²SCAN-D4": 4.4, "LC-ωPBE-D3(BJ)": 3.9}}, {"form": "[Ru(C₂H₅N₄)(OH)(H₂O)₄]³⁺", "spin": "doublet", "shape": "octahedral", "donors": {"ring N (like atom 2) of C₂H₅N₄": 1, "H₂O": 4, "OH": 1}, "the_ligands'_movable_protons_are_on": {"ring N (like atom 3)": 1, "ring N (like atom 1)": 1}, "free_energy_above_it_with_no_outer_waters_kJ_per_mol": {"ωB97M-V": 4.7, "PBE0-D3(BJ)": 2.5, "r²SCAN-D4": -2.4, "LC-ωPBE-D3(BJ)": -1.1}}], "B3LYP-D4_harmonic_wavenumbers_cm⁻¹": "38 69 151 158 167 172 184 189 197 201 212 219 224 236 252 263 307 326 336 382 388 424 431 435 457 467 483 516 540 544 596 645 655 742 752 754 760 803 832 858 886 921 980 1040 1095 1120 1152 1280 1396 1478 1546 1579 1588 1598 1603 1612 1618 1695 3284 3364 3487 3574 3648 3692 3697 3703 3711 3748 3772 3772 3776 3788", "B3LYP-D4_atoms_Å": "Ru 0.000 0.000 0.000; C 2.462 -3.172 0.259; N 1.336 -3.874 0.600; C 0.301 -2.995 0.590; N -0.962 -3.282 0.866; N 0.812 -1.789 0.248; N 2.174 -1.925 0.044; H 3.451 -3.622 0.186; H -1.232 -4.230 1.113; H -1.662 -2.542 0.824; O 1.912 0.643 -0.531; O -0.770 1.922 -0.260; O 0.344 0.443 1.964; O -0.344 -0.416 -1.971; O -1.962 -0.625 0.473; H 1.108 1.018 2.154; H -0.279 2.530 -0.840; H 2.495 -0.148 -0.397; H 0.253 0.006 -2.615; H -2.336 -0.187 1.260; H 1.279 -4.868 0.821; H -1.254 -0.307 -2.298; H -1.712 2.001 -0.494; H 2.266 1.355 0.030; H -2.604 -0.478 -0.245; H -0.409 0.775 2.486", "forms_compared_with_outer_waters": {"about": "Each is from its own search, and as DFT left it. Their free energies are by ωB97M-V and the learned potential's vibrations, and are unsure by about 10 kJ/mol. ", "forms": [{"form": "[Ru(C₂H₄N₄)(H₂O)₅]³⁺", "spin": "doublet", "shape": "octahedral", "donors": {"ring N (like atom 1) of C₂H₄N₄": 1, "H₂O": 5}, "the_ligands'_movable_protons_are_on": {"ring N (like atom 3)": 1}, "free_energy_kJ_per_mol": 0}, {"form": "[Ru(C₂H₄N₄)(H₂O)₅]³⁺", "spin": "doublet", "shape": "octahedral", "donors": {"ring N (like atom 2) of C₂H₄N₄": 1, "H₂O": 5}, "the_ligands'_movable_protons_are_on": {"ring N (like atom 3)": 1}, "free_energy_kJ_per_mol": 12}]}, "its_clusters_with_outer_waters": [{"hydrogen_bonds_given_to_the_outer_waters": 10, "hydrogen_bonds_taken_from_them": 0, "ωB97M-V_charge_on_them_e": 0.87, "B3LYP-D4_bonds_to_the_centre_Å": {"ring N (like atom 1) of C₂H₄N₄": [2.001], "H₂O": [2.042, 2.057, 2.061, 2.093, 2.117]}, "ωB97M-V_chemical_potential_less_that_with_no_outer_waters_kJ_per_mol": -89.1}], "the_first_cluster's_B3LYP-D4_atoms_Å": "Ru 0.000 0.000 0.000; C 2.635 -3.060 0.307; N 1.564 -3.787 0.752; C 0.501 -2.946 0.736; N -0.748 -3.265 1.080; N 0.930 -1.749 0.287; N 2.286 -1.841 0.023; H 3.639 -3.471 0.213; H -0.938 -4.167 1.504; H -1.431 -2.508 1.154; O 1.771 0.615 -0.931; O -0.866 1.849 -0.284; O 0.640 0.624 1.852; O -0.688 -0.578 -1.833; O -1.817 -0.651 0.870; H 1.038 1.548 1.860; H -0.493 2.408 -1.030; H 2.466 -0.028 -0.671; H -0.367 -0.019 -2.604; H -2.053 -0.072 1.638; H 1.557 -4.787 1.054; H -1.685 -0.587 -1.851; H -1.852 1.916 -0.340; H 2.087 1.543 -0.760; H -2.544 -0.614 0.191; H -0.132 0.673 2.473; O -1.880 0.976 -5.719; H -2.456 0.196 -5.660; H -2.480 1.730 -5.608; O 0.076 0.959 -3.844; H 0.901 0.693 -4.278; H -0.621 0.957 -4.551; O -5.424 -1.963 -2.151; H -5.760 -2.566 -1.468; H -5.213 -2.540 -2.902; O -1.298 3.604 2.464; H -0.349 3.526 2.213; H -1.750 3.851 1.643; O -1.725 5.089 -3.080; H -1.463 5.630 -3.842; H -1.893 5.732 -2.373; O 1.411 3.138 1.857; H 2.083 3.441 2.487; H 1.780 3.306 0.953; O 1.570 -6.442 1.552; H 1.342 -6.567 2.487; H 0.938 -6.999 1.069; O 0.119 3.223 -2.294; H -0.510 3.913 -2.615; H 0.132 2.500 -2.967; O 2.269 3.230 -0.698; H 1.557 3.420 -1.361; H 3.085 3.631 -1.032; O -3.535 2.187 -0.607; H -3.708 2.945 -1.188; H -4.064 2.349 0.190; O -1.777 0.989 2.989; H -1.722 1.973 2.856; H -2.095 0.842 3.892; O -3.297 -0.466 -1.324; H -4.070 -1.007 -1.619; H -3.589 0.468 -1.247"}], "run_times": ["a search by a learned potential (OrbMol-v2, with a cheap continuum), with single points by B3LYP-D4 in C-PCM water in PySCF, 6 runs (3 to 26 atoms): 18 to 1,067 s each on 8 vCPUs (AMD EPYC).", "relaxation of the likeliest forms by B3LYP-D4 in C-PCM water, in PySCF, 2 runs (19 atoms): 747 to 863 s each on 8 vCPUs (AMD EPYC).", "a search by a learned potential (OrbMol-v2, with a cheap continuum), with single points and forces by B3LYP-D4 in C-PCM water in PySCF, 2 runs (19 to 26 atoms): 160 to 1,313 s each on 8 vCPUs (AMD EPYC, Intel Xeon).", "relaxation of the likeliest forms by B3LYP-D4 in C-PCM water, in PySCF, 2 runs (3 to 10 atoms): 17 to 81 s each on 4 vCPUs (AMD EPYC).", "vibrations by B3LYP-D4 in C-PCM water, in PySCF, 3 runs (3 to 10 atoms): 5 to 109 s each on 4 vCPUs (AMD EPYC, Intel Xeon).", "def2-TZVPD single points in PySCF, in four functionals in SMD water, and in ωB97M-V also in C-PCM and a vacuum, 15 runs (3 to 26 atoms): 11 to 2,365 s each on 4 vCPUs (AMD EPYC, Intel Xeon).", "vibrations by B3LYP-D4 in C-PCM water, in PySCF, 5 runs (19 to 26 atoms): 388 to 1,573 s each on 16 vCPUs (AMD EPYC).", "a search of outer waters by a learned potential (OrbMol-v2, with a cheap continuum), 11 runs (46 to 62 atoms): 559 to 1,491 s each on 32 vCPUs (AMD EPYC, Intel Xeon).", "relaxation with outer waters by B3LYP-D4 in C-PCM water, in PySCF, 9 runs (46 to 55 atoms): 310 to 1,447 s each on 16 vCPUs (AMD EPYC, Intel Xeon).", "vibrations with outer waters by B3LYP-D4 in C-PCM water, in PySCF, 17 runs (46 to 62 atoms): 1,449 to 3,396 s each on 32 vCPUs (AMD EPYC).", "def2-TZVPD single points in PySCF, in three functionals in SMD water, 9 runs (46 to 55 atoms): 475 to 2,246 s each on 16 vCPUs (AMD EPYC, Intel Xeon).", "relaxation of the likeliest forms by B3LYP-D4 in C-PCM water, in PySCF, 4 runs (26 atoms): 302 to 1,968 s each on 16 vCPUs (AMD EPYC).", "relaxation with outer waters by B3LYP-D4 in C-PCM water, in PySCF, 2 runs (62 atoms): 2,187 to 2,940 s each on 32 vCPUs (AMD EPYC, Intel Xeon).", "def2-TZVPD single points in PySCF, in three functionals in SMD water, 2 runs (62 atoms): 1,477 to 2,298 s each on 32 vCPUs (AMD EPYC, Intel Xeon)."]}